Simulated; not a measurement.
{"formula": "Sb6O13", "space_group": "P2_1/m", "property": "Mössbauer parameters", "of": {"nucleus": "121Sb"}, "method": {"name": "r²SCAN", "program": "dft", "known_error": "In our tests its isomer shifts missed 16 measured ones by 0.5 mm/s on average, and its quadrupole couplings missed 83 measured ones of various elements, three of them Sb's, by 10% in the median."}, "notes": ["The parameters are for atoms at rest. Velocities are for the γ ray of 37.13 keV. The coupling is eQVzz, for the ground level's tabulated quadrupole moment Q of −543 mb (Stone, IAEA, INDC(NDS)-0833, 2021). A site's number counts its element's sites in the structure's order.", "The isomer shift is against InSb, from the density at the nucleus by a straight line that is fitted to the measured shifts of 16 sites. In our tests that line put InSb itself at +0.47 mm/s, and not at zero. How well it ranks similar crystals hasn't been tested.", "Spin–orbit coupling is left out, which can move the gradients at and beside Sb. In our tests it moved some heavy elements' by next to nothing, and Bi's in Bi₂Se₃ by over half.", "The remaining notes are on the crystal's structure and ground state.", "The gap in r²SCAN is typically 20 to 30% too narrow, by our tests."], "structure": {"cell": {"a": 7.317, "b": 7.338, "c": 10.212, "beta": 91.02}, "sites": [["Sb", "2a", 0, 0, 0], ["Sb", "2b", 0.5, 0, 0], ["Sb", "2c", 0, 0, 0.5], ["Sb", "2e", 0.2362, 0.25, 0.2757], ["Sb", "2e", 0.247, 0.25, 0.7475], ["Sb", "2e", 0.7386, 0.25, 0.7467], ["O", "2e", 0.0224, 0.25, 0.4199], ["O", "2e", 0.0519, 0.25, 0.1334], ["O", "2e", 0.4931, 0.25, 0.6842], ["O", "2e", 0.5047, 0.25, 0.0685], ["O", "2e", 0.9909, 0.25, 0.8336], ["O", "4f", 0.1853, 0.0534, 0.6287], ["O", "4f", 0.1917, 0.5486, 0.3689], ["O", "4f", 0.2862, 0.0586, 0.8848], ["O", "4f", 0.3017, 0.55, 0.1265]], "relaxed_in": "r²SCAN", "starting_structure": "a calculated one from the Materials Project"}, "values": {"sites": {"Sb1": {"isomer_shift_mm_per_s": -12.28, "quadrupole_coupling_mm_per_s": 4.1, "Vzz_1e21_V_per_m2": -9.36, "asymmetry": 0.75, "Vzz_axis": "towards a neighbouring O"}, "Sb2": {"isomer_shift_mm_per_s": 8.52, "quadrupole_coupling_mm_per_s": -3.03, "Vzz_1e21_V_per_m2": 6.92, "asymmetry": 0.8, "Vzz_axis": "at 79° to its shortest bond (to O)"}, "Sb3": {"isomer_shift_mm_per_s": 8.58, "quadrupole_coupling_mm_per_s": 7.52, "Vzz_1e21_V_per_m2": -17.2, "asymmetry": 0.56, "Vzz_axis": "towards a neighbouring O"}, "Sb4": {"isomer_shift_mm_per_s": -7.4, "quadrupole_coupling_mm_per_s": 18.29, "Vzz_1e21_V_per_m2": -41.7, "asymmetry": 0.4, "Vzz_axis": "at 19° to its shortest bond (to O)"}, "Sb5": {"isomer_shift_mm_per_s": 8.78, "quadrupole_coupling_mm_per_s": -2.41, "Vzz_1e21_V_per_m2": 5.49, "asymmetry": 0.49, "Vzz_axis": "towards a neighbouring O"}, "Sb6": {"isomer_shift_mm_per_s": 8.74, "quadrupole_coupling_mm_per_s": 2.21, "Vzz_1e21_V_per_m2": -5.03, "asymmetry": 0.75, "Vzz_axis": "at 15° to its shortest bond (to O)"}}, "mean_isomer_shift_mm_per_s": 2.49}, "ground_state": {"method": "r²SCAN", "program": "dft", "energy_above_hull_meV_per_atom": 56, "magnetic_order": "none"}, "notes_on_the_results": {"notes": ["By Löwdin's projections, Sb1's valence shell holds 1.94 s and 1.54 p electrons, of which the p orbital along the axis of Vzz holds 0.54 electrons, and the two across it 0.50 each on average; Sb3's valence shell holds 0.97 s and 1.74 p electrons, of which the p orbital along the axis of Vzz holds 0.59 electrons, and the two across it 0.57 each on average; Sb4's valence shell holds 1.82 s and 1.67 p electrons, of which the p orbital along the axis of Vzz holds 0.69 electrons, and the two across it 0.49 each on average. These counts move charge from anions to cations, so they compare only between sites with like neighbours, and to about 0.03 electron. In our tests an imbalance of under 0.2 electron followed the gradient poorly. In a few test crystals an s electron was worth about −19 mm/s of shift, and a p electron +1."]}, "run_times": {"this_property": ["r²SCAN single point with electric field gradients (38 atoms, 72 k-points): 27 s on 16 vCPUs (Intel Xeon).", "r²SCAN single point (38 atoms, 72 k-points): 23 s on 16 vCPUs (AMD EPYC).", "Together these used 13 vCPU-minutes."]}}